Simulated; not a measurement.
{"formula": "Ti4Cr9", "space_group": "R-3m", "property": "Bader charges", "method": {"name": "r²SCAN, with Bader's analysis of the density", "program": "our DFT code", "known_error": "In our tests on over 100 crystals, our DFT code's and VASP's mean charges of an element differed by 0.01 e in the median, and by about 0.3 e at most, in perchlorates, where our DFT code's match a calculation with all the electrons."}, "notes": ["Sites are numbered by element in the order of the structure's list, and are given only where an element's atoms differ by 0.05 e or more.", "A Bader charge is not an oxidation state: in a salt it's usually smaller, and in an alloy it also counts how the atoms share the space.", "Our own script averages the atoms' charges, and gives any maximum of the density on a bond between two like atoms of a non-metal or metalloid to those atoms.", "Electrons between the atoms, as in an electride, count as an atom's unless the density has a maximum there.", "The remaining notes are on the crystal's structure and ground state.", "r²SCAN puts the magnetic metals Cr, Fe and Co too low in energy beside many of their compounds, so one that has been made can seem unstable, most of all where that element is among its competing phases.", "r²SCAN can give a metal moments that are too large, or that the real one lacks, and can choose the wrong order."], "structure": {"cell": {"a": 4.751, "c": 26.389}, "sites": [["Ti", "6c", 0, 0, 0.1682], ["Ti", "6c", 0, 0, 0.3518], ["Cr", "3a", 0, 0, 0], ["Cr", "6c", 0, 0, 0.4563], ["Cr", "18h", 0.1654, 0.8346, 0.7429]], "relaxed_in": "r²SCAN", "starting_structure": "a calculated one from the Open Quantum Materials Database"}, "values": {"mean_charges_e": {"Ti": 1.19, "Cr": -0.53}, "charges_of_unlike_sites_e": {"Ti1": 1.09, "Ti2": 1.29, "Cr1": -0.61, "Cr2": -0.21, "Cr3": -0.62}, "mean_basin_volumes_Å3": {"Ti": 10.6, "Cr": 14.4}}, "ground_state": {"method": "r²SCAN", "program": "our DFT code", "energy_above_hull_meV_per_atom": 156, "magnetic_order": "antiferromagnetic"}, "run_times": {"this_property": ["Our DFT code, r²SCAN single point with Bader charges (26 atoms, 289 k-points, spin-polarised): 2.0 min on 16 vCPUs (AMD EPYC)."]}}